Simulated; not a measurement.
{"formula": "La3ZnIn", "space_group": "Cmcm", "property": "relaxed structure and formation energy", "method": {"name": "r²SCAN", "program": "dft", "known_error": "On alloys and other crystals with few anions or none in our tests, it missed measured formation enthalpies by 0.05 eV per atom and volumes by 1.5% on average. Its competing phases and elements may have used any of our builds. Put on one zero, their energies agreed within 0.13 meV per atom in nine of ten, but about one magnetic run in fifty ended in another state."}, "notes": ["A learned potential took the relaxation's first steps, and DFT finished it. No distortion of lower symmetry was looked for, except any that an order of spins or orbitals brings, so the crystal may be unstable against one.", "The hull is built from a list of measured and predicted phases of these elements, in the same method. Most of those were relaxed by a learned potential and then loosely by DFT, which in a few left the potential's cell as it was.", "The states at the Fermi level are averaged over about 0.1 eV.", "A label such as La1 counts that element's sites, in the structure's order.", "The formation energy is relative to double hcp La, hcp Zn and tetragonal In.", "Our list of phases has no other structure of this formula, so none was compared.", "r²SCAN can give a metal moments that are too large, or that the real one lacks, and can choose the wrong order."], "caution": "Some of these results are doubtful; see the notes after them.", "values": {"formation_energy_eV_per_atom": -0.379, "energy_above_hull_meV_per_atom": 49, "cohesive_energy_eV_per_atom": 3.51, "band_gap_eV": 0.0, "states_at_fermi_level_per_eV_per_atom": 0.78, "unenhanced_sommerfeld_coefficient_mJ_per_K2_per_mol_of_atoms": 1.84, "density_g_per_cm3": 6.4, "volume_Å3_per_atom": 30.99, "magnetic_order": "ferromagnetic", "kind_of_order_is_decided_in_this_method": false, "net_moment_μB_per_formula_unit": 1.32, "dimensions_of_bonding": 3, "is_polar": false, "nearest_neighbours_Å": {"La–Zn": 3.27, "La–In": 3.32}, "neighbours": {"La1": "2 Zn at 3.29 Å, 2 In at 3.33 Å and 9 La at 3.72 to 3.93 Å", "La2": "4 In (2 at 3.36 and 2 at 3.37 Å), 4 Zn (2 at 3.41 and 2 at 3.42 Å) and 6 La (1 at 3.71, 1 at 3.72 and 4 at 3.93 Å)", "La3": "2 Zn at 3.27 Å, 2 In at 3.32 Å and 9 La at 3.71 to 3.93 Å", "Zn": "8 La at 3.27 to 3.42 Å", "In": "8 La at 3.32 to 3.37 Å"}, "shortest_distances_of_other_pairs_Å": {"Zn–In": 3.87}, "lowest_mixture_of_other_formulas": [{"formula": "La8ZnIn3", "space_group": "Cmc2_1", "share_of_atoms": 0.4, "formation_energy_eV_per_atom": -0.433, "structure_is_by_analogy": true}, {"formula": "LaZn", "space_group": "Pm-3m", "share_of_atoms": 0.333, "formation_energy_eV_per_atom": -0.329, "structure_is_from": "the Materials Project"}, {"formula": "La5In3", "space_group": "I4/mcm", "share_of_atoms": 0.267, "formation_energy_eV_per_atom": -0.547, "structure_is_by_analogy": true}], "energy_above_that_mixture_meV_per_atom": 49}, "structure": {"cell": {"a": 5.567, "b": 20.016, "c": 5.562}, "sites": [["La", "4c", 0, 0.0636, 0.25], ["La", "4c", 0, 0.2494, 0.25], ["La", "4c", 0, 0.4349, 0.25], ["Zn", "4c", 0, 0.651, 0.25], ["In", "4c", 0, 0.8446, 0.25]], "relaxed_in": "r²SCAN", "before_relaxation": {"source": "a calculated one from the Alexandria database", "space_group": "Cmcm", "cell": {"a": 5.549, "b": 19.885, "c": 5.532}, "sites": [["La", "4c", 0, 0.0574, 0.25], ["La", "4c", 0, 0.2473, 0.25], ["La", "4c", 0, 0.4336, 0.25], ["Zn", "4c", 0, 0.6498, 0.25], ["In", "4c", 0, 0.8466, 0.25]]}}, "notes_on_the_results": {"notes": ["The magnetic order is undecided, since the lowest states are too close to rank with confidence."]}, "run_times": {"relaxation_and_ground_state": ["The learned potential PET-MAD, first guess at the structure, which DFT may not use (10 atoms): 15 s on 4 vCPUs (AMD EPYC).", "r²SCAN single point, 10 runs (10 atoms): from 11 s (100 k-points, light settings) to 66 s (100 k-points, spin-polarised, light settings) on 4 vCPUs (AMD EPYC), summing to 5.9 min.", "r²SCAN single point, 16 runs (spin-polarised): from 12 s (20 atoms, 50 k-points, light settings) to 35 s (20 atoms, 160 k-points) on 16 vCPUs (AMD EPYC), summing to 6.3 min.", "r²SCAN relaxation, 2 runs (spin-polarised): 28 s (10 atoms, 128 k-points, 5 steps) and 93 s (20 atoms, 160 k-points, 4 steps) on 16 vCPUs (AMD EPYC).", "r²SCAN single point with band energies (10 atoms, 320 k-points, bands at 141 k-points, spin-polarised): 43 s on 16 vCPUs (AMD EPYC).", "Together these used 2.8 vCPU-hours."]}}